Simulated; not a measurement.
{"formula": "Li2CdUSe4", "space_group": "P2/m", "property": "a calculation that gave no result", "of": {"calculation": "a calculation of field gradients", "settings": {"element": "Li", "spin_orbit": false}}, "method": {"name": "a calculation of field gradients, for the crystal as relaxed in r²SCAN", "program": "dft"}, "notes": ["The remaining notes are on the crystal's structure and ground state.", "A partly filled 5f shell has several states in r²SCAN, and a calculation can end in one that is up to 0.1 eV per atom above the lowest, with another gap and another ranking of the magnetic orders.", "The ground state's moments on uranium are the spins alone, without the orbital moments that spin–orbit coupling brings. The real moments on uranium, and their order, may be quite different, or they may vanish.", "r²SCAN puts the filled 5f levels of uranium too high and the empty ones too low, so the real gap may be much wider than r²SCAN's.", "r²SCAN can choose the wrong magnetic order, or give one to a crystal that really has none."], "caution": "The crystal's structure or ground state is in some doubt; see the notes after the results.", "structure": {"cell": {"a": 6.858, "b": 4.093, "c": 6.909, "beta": 109.52}, "sites": [["Li", "1a", 0, 0, 0], ["Li", "1e", 0.5, 0.5, 0], ["Cd", "1f", 0, 0.5, 0.5], ["U", "1g", 0.5, 0, 0.5], ["Se", "2m", 0.2475, 0, 0.7458], ["Se", "2n", 0.2542, 0.5, 0.2402]], "relaxed_in": "r²SCAN", "starting_structure": "a calculated one from the Alexandria database"}, "ground_state": {"method": "r²SCAN", "program": "dft", "energy_above_hull_meV_per_atom": 35, "magnetic_order": "ferromagnetic", "kind_of_order_is_decided_in_this_method": false}, "notes_on_the_results": {"notes": ["The electrons settled in another state when they were calculated again.", "The remaining notes are on the crystal's structure and ground state.", "The magnetic order is undecided, since the states that were compared may fill their orbitals differently.", "The gap depends on the magnetic order: on the k-points of the final runs in r²SCAN, an order with opposed spins at +15.1 meV per U has a gap about 0.3 eV wider than the given order's."]}, "run_times": {"this_calculation": ["r²SCAN single point with electric field gradients, 2 runs (8 atoms, 240 k-points, spin-polarised): 36 to 40 s each on 16 vCPUs (Intel Xeon)."]}}